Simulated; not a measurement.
{"formula": "Sc2FeCu", "space_group": "P4/mmm", "property": "optical response and colour of a metal", "method": {"name": "r²SCAN", "program": "dft", "known_error": "In our tests on 21 metals, its reflectance near 633 nm missed the measured one by 4 percentage points in the median, but by 19 to 28 in copper, TiN and AuAl₂, and in an earlier test by 38 in VN."}, "notes": ["The spectrum is that of independent particles, without local fields or spin–orbit coupling. The free electrons' damping isn't calculated, but taken as 0.1 eV. The transitions between bands are smeared by 0.1 eV, and their lifetimes, which would smooth peaks and dips, are left out.", "A reflectance is a flat surface's at normal incidence, and the colour is that of its mirror reflection in daylight. They and ε are means over polarisations. The film is free-standing and has that mean ε, and the sunlight is AM1.5G. The sphere is far smaller than the wavelength, and a value for a range is a mean over photon energy.", "r²SCAN puts the filled d bands of Cu too high, so any transitions from them begin too low, in a true metal by some tenths of an eV. These are the figures of the magnetic order that is given, and can change much with that order. The plasma energy and colour can be far off if the moments are false.", "The lowest plasmon is taken as the first energy at which ε₁ rises through zero with an ε₂ under 2, or under 5 if that zero is sharp. The strongest peak of energy loss can lie far higher. Over 8 eV ε₁ often grazes zero, so the plasmon can be many eV wide, and another zero could have counted. Its energy hasn't been tested against measurement.", "The remaining notes are on the crystal's structure and ground state.", "r²SCAN puts the magnetic metals Cr, Fe and Co too low in energy beside many of their compounds, so one that has been made can seem unstable, most of all where that element is among its competing phases.", "r²SCAN can give a metal moments that are too large, or that the real one lacks, and can choose the wrong order."], "structure": {"cell": {"a": 3.194, "c": 6.588}, "sites": [["Sc", "2g", 0, 0, 0.2446], ["Fe", "1c", 0.5, 0.5, 0], ["Cu", "1d", 0.5, 0.5, 0.5]], "relaxed_in": "r²SCAN", "starting_structure": "a calculated one from the Alexandria database"}, "values": {"unscreened_plasma_energy_of_free_electrons_eV": 5.31, "least_unscreened_plasma_energy_over_polarisations_eV": 4.91, "polarisation_of_plasmon_and_onset": "across c", "lowest_plasmon_eV": 13.24, "interband_onset_eV": null, "reflectance_percent": {"450 nm": 41, "550 nm": 46, "633 nm": 48, "650 nm": 50}, "permittivity_at_633_nm": {"ε1": -1.7, "ε2": 11}, "interband_ε2": {"0.5 eV": 24, "0.75 eV": 19, "1 eV": 20, "1.25 eV": 17, "1.5 eV": 18, "2 eV": 11, "3 eV": 9.5, "5 eV": 6.6}, "plasmonic_quality_−ε1/ε2_at_633_nm": 0.15, "colour_CIELAB": {"L*": 73, "a*": 0, "b*": 5, "C*": 5}, "sunlight_absorbed_by_an_opaque_piece_percent": 43, "daylight_through_a_10_nm_film_percent": 37, "width_of_hyperbolic_range_eV": 0.0, "absorption_of_a_small_sphere_in_water_um2_per_um3": {"400 to 700 nm": 22, "700 to 1350 nm": 7.4}, "mean_interband_ε2_from_800_to_2500_nm": 20}, "ground_state": {"method": "r²SCAN", "program": "dft", "energy_above_hull_meV_per_atom": 112, "magnetic_order": "ferromagnetic"}, "notes_on_the_results": {"notes": ["The free electrons' plasma energy is 5.31 eV (5.5 across c and 4.9 along c). The plasmon is given for light polarised across c, where the crystal conducts best. That polarisation's ε₁ first rises through zero at 2.50 eV, but with an ε₂ of 9.3 that is too damped to count as a plasmon. The lowest zero that is sharp, or has little loss, is the plasmon at 13.24 eV.", "Up to 8 eV, the mean ε₂ of the transitions between bands has a local peak of 12 at 3.8 eV. For light polarised across c, the ε₂ of the transitions between bands is already over 1 at 0.3 eV, the lowest energy that is looked at, so no onset is given. A clear window, in which it stays under 1 just above the plasmon, is looked for only where the plasmon lies under 5 eV.", "At 633 nm, by axis, ε is −2.9 + 9.9i across c and 0.74 + 13i along c. Depending on the polarisation, it reflects 49% across c and 46% along c, a contrast of 4 points by the unrounded values.", "Between 0.5 and 5 eV, a small sphere of it in water absorbs with its most prominent peak at 3.27 eV, where its cross-section for each volume is 31 μm² per μm³ and ε is −0.49 + 8.3i for the polarisation that absorbs most. By 5 eV that cross-section has risen further, to 73. The sphere's plasmon needs ε₁ near −3.5 and a small ε₂.", "From 2.81 eV to 3.30 eV, ε₁ is negative for one polarisation and positive for another, and that is the widest of several such stretches. But to count as hyperbolic it has to be larger in size than ε₂ in both, and no such range is 0.05 eV wide. Within that stretch it comes nearest at 2.98 eV, where ε is 1.9 + 8.9i across c and −2.4 + 11i along c."]}, "run_times": {"this_property": ["r²SCAN single point with independent-particle optics (4 atoms, 3,150 k-points, 1,575-point k-mesh for the optics, 68 bands, k·p interpolation between the k-points, spin-polarised): 77 s on 4 vCPUs (AMD EPYC)."]}}